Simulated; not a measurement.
{"series": "Ni(CH3CH(CH2)CH3)Cl* + H* → NiCl* + CH3CH(CH3)CH3* (CH3CH(CH2)CH3 is isobutyl, C4H9), on the clean faces of conductors", "what_changes": "the face", "about": "These values are gathered from the members' own records, and the series may have further members that aren't given here. A pair of members is compared in the methods that have both. The methods disagree on it if two put it in opposite orders, each by more than any stated margin, and it's otherwise too close to tell if one is within that margin. Signs are counted likewise. A percentage is null where the mean size is within the margin. Agreement between methods doesn't show that they're right.", "quantities": [{"quantity": "the reaction's energy, in eV", "methods_and_checks": ["Plane-wave PAW DFT. rev-vdW-DF2 made the structures and vibrations, from starts that learned potentials proposed, and r²SCAN+rVV10, optB88-vdW and RPBE are single points on those structures. optB88-vdW is close kin to rev-vdW-DF2, so their agreement shows little, and RPBE has no dispersion, so it binds large fragments too weakly. A star marks what is adsorbed. Each fragment is alone in its cell on a clean face, where a film that grows is crowded and rough. Energies are electronic, with no zero-point energy unless they say so. Against 9 binding energies of H, O and small molecules on Ru, Rh and Ir, derived from measurements, the mean absolute error was 0.33 eV (29% of the mean size) in rev-vdW-DF2, 0.49 (43%) in r²SCAN+rVV10, 0.33 (29%) in optB88-vdW and 0.29 (25%) in RPBE. In rev-vdW-DF2, all of them were too strong. RPBE's error is mostly that of NH₃ and two alkanes, which it binds too weakly or not at all. In rev-vdW-DF2, 7 differences between them of over 0.2 eV (0.61 on average) were 25% off, and 100% had the right sign. So rev-vdW-DF2 missed our pass mark (0.2 eV and 25%, with differences under 50% off and 85% right in sign). Trends between faces are barely tested. No measured case had a halogen, a precursor or a large ligand, or was on Mo or a compound. In all 26 whole reactions that were checked against tabulated enthalpies (of metal halides, carbonyls and RuO₄), all four methods put the way from the gaseous precursor to the film too far uphill, by a mean 1.6 to 1.9 eV a molecule (47% to 57% of the mean size). Their spread doesn't show this error, and how it's shared among the steps is unknown."], "members": [{"member": "NiAl(100)", "rev-vdW-DF2": 0.34, "r²SCAN+rVV10": 0.52, "optB88-vdW": 0.36, "RPBE": -0.09}, {"member": "NiAl(110)", "rev-vdW-DF2": -0.25, "r²SCAN+rVV10": -0.03, "optB88-vdW": -0.35, "RPBE": -0.56}, {"member": "Ni₂Al₃(10-11)", "rev-vdW-DF2": 0.04, "r²SCAN+rVV10": 0.17, "optB88-vdW": 0.06, "RPBE": -0.25}], "agreement": {"margin": 0.05, "all methods but RPBE": {"on_each_member's_sign": {"agree": 1, "disagree": 0, "too_close_to_tell": 2}, "on_each_pair's_order": {"agree": 3, "disagree": 0}}, "all methods": {"on_each_member's_sign": {"agree": 0, "disagree": 2, "too_close_to_tell": 1}, "on_each_pair's_order": {"agree": 3, "disagree": 0}}, "r²SCAN+rVV10 against rev-vdW-DF2": {"on_each_member's_sign": {"agree": 1, "disagree": 0, "too_close_to_tell": 2}, "on_each_pair's_order": {"agree": 3, "disagree": 0}, "mean_difference": 0.177, "mean_absolute_difference_as_percent_of_the_mean_size": 84.1, "mean_absolute_difference_in_changes_between_members_as_percent_of_their_mean_size": 15.3}, "optB88-vdW against rev-vdW-DF2": {"on_each_member's_sign": {"agree": 2, "disagree": 0, "too_close_to_tell": 1}, "on_each_pair's_order": {"agree": 3, "disagree": 0}, "mean_difference": -0.02, "mean_absolute_difference_as_percent_of_the_mean_size": 22.2, "mean_absolute_difference_in_changes_between_members_as_percent_of_their_mean_size": 20.3}, "RPBE against rev-vdW-DF2": {"on_each_member's_sign": {"agree": 1, "disagree": 1, "too_close_to_tell": 1}, "on_each_pair's_order": {"agree": 3, "disagree": 0}, "mean_difference": -0.343, "mean_absolute_difference_as_percent_of_the_mean_size": 163.5, "mean_absolute_difference_in_changes_between_members_as_percent_of_their_mean_size": 23.7}}}, {"quantity": "the barrier, as the rise from the reactants to the highest of them, the top and the products, in eV", "methods_and_checks": ["Plane-wave PAW DFT. rev-vdW-DF2 made the structures and vibrations, from starts that learned potentials proposed, and r²SCAN+rVV10, optB88-vdW and RPBE are single points on those structures. optB88-vdW is close kin to rev-vdW-DF2, so their agreement shows little, and RPBE has no dispersion, so it binds large fragments too weakly. A star marks what is adsorbed. Each fragment is alone in its cell on a clean face, where a film that grows is crowded and rough. Energies are electronic, with no zero-point energy unless they say so. Against 15 barriers of small molecules on Ru, Rh, Ir and NiAl, derived from measurements (three are those of functionals that match molecular beams, one of them RPBE), the mean absolute error was 0.41 eV (46% of the mean size) in rev-vdW-DF2, 0.50 (55%) in r²SCAN+rVV10, 0.35 (39%) in optB88-vdW and 0.16 (18%) in RPBE. On average rev-vdW-DF2 put the 7 from the gas 0.56 eV (77%) too low, the 5 splittings on the surface 0.29 eV (31%) too low and the 3 recombinations 0.28 eV (22%) too high. In rev-vdW-DF2, 29 differences between them of over 0.2 eV (0.87 on average) were 58% off, and 86% had the right sign. So rev-vdW-DF2 missed our pass mark (0.2 eV and 25%, with differences under 50% off and 85% right in sign). RPBE met it. Trends between faces are barely tested. No measured case had a halogen, a precursor or a large ligand, or was on Mo or a silicide. In all 26 whole reactions that were checked against tabulated enthalpies (of metal halides, carbonyls and RuO₄), all four methods put the way from the gaseous precursor to the film too far uphill, by a mean 1.6 to 1.9 eV a molecule (47% to 57% of the mean size). Their spread doesn't show this error, and how it's shared among the steps is unknown."], "members": [{"member": "NiAl(100)", "rev-vdW-DF2": 0.99, "r²SCAN+rVV10": 1.02, "optB88-vdW": 1.08, "RPBE": 0.73}, {"member": "NiAl(110)", "rev-vdW-DF2": 0.38, "r²SCAN+rVV10": 0.45, "optB88-vdW": 0.39, "RPBE": 0.29}, {"member": "Ni₂Al₃(10-11)", "note": "On the lowest proposed path DFT couldn't converge this step's saddle, so the barrier is only an estimate, which may be too high or too low. ", "rev-vdW-DF2": 1.01, "r²SCAN+rVV10": 1.04, "optB88-vdW": 1.09, "RPBE": 0.95}], "agreement": {"margin": 0.05, "all methods but RPBE": {"on_each_member's_sign": {"agree": 3, "disagree": 0}, "on_each_pair's_order": {"agree": 2, "disagree": 0, "too_close_to_tell": 1}}, "all methods": {"on_each_member's_sign": {"agree": 3, "disagree": 0}, "on_each_pair's_order": {"agree": 2, "disagree": 0, "too_close_to_tell": 1}}, "r²SCAN+rVV10 against rev-vdW-DF2": {"on_each_member's_sign": {"agree": 3, "disagree": 0}, "on_each_pair's_order": {"agree": 2, "disagree": 0, "too_close_to_tell": 1}, "mean_difference": 0.0433, "mean_absolute_difference_as_percent_of_the_mean_size": 5.5, "mean_absolute_difference_in_changes_between_members_as_percent_of_their_mean_size": 6.3}, "optB88-vdW against rev-vdW-DF2": {"on_each_member's_sign": {"agree": 3, "disagree": 0}, "on_each_pair's_order": {"agree": 2, "disagree": 0, "too_close_to_tell": 1}, "mean_difference": 0.06, "mean_absolute_difference_as_percent_of_the_mean_size": 7.6, "mean_absolute_difference_in_changes_between_members_as_percent_of_their_mean_size": 12.7}, "RPBE against rev-vdW-DF2": {"on_each_member's_sign": {"agree": 3, "disagree": 0}, "on_each_pair's_order": {"agree": 2, "disagree": 0, "too_close_to_tell": 1}, "mean_difference": -0.137, "mean_absolute_difference_as_percent_of_the_mean_size": 17.2, "mean_absolute_difference_in_changes_between_members_as_percent_of_their_mean_size": 31.7}}}]}